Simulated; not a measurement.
{"formula": "Sc5Ir2Au2", "space_group": "Cmce", "property": "optical response and colour of a metal", "method": {"name": "r²SCAN", "program": "dft", "known_error": "In our tests on 21 metals, its reflectance near 633 nm missed the measured one by 4 percentage points in the median, but by 19 to 28 in copper, TiN and AuAl₂, and in an earlier test by 38 in VN."}, "notes": ["The spectrum is that of independent particles, without local fields or spin–orbit coupling. The free electrons' damping isn't calculated, but taken as 0.1 eV. The transitions between bands are smeared by 0.1 eV, and their lifetimes, which would smooth peaks and dips, are left out.", "A reflectance is a flat surface's at normal incidence, and the colour is that of its mirror reflection in daylight. They and ε are means over polarisations. The film is free-standing and has that mean ε, and the sunlight is AM1.5G. The sphere is far smaller than the wavelength, and a value for a range is a mean over photon energy.", "r²SCAN puts the filled d bands of Au too high, so any transitions from them begin too low, in a true metal by some tenths of an eV.", "The lowest plasmon is taken as the first energy at which ε₁ rises through zero with an ε₂ under 2, or under 5 if that zero is sharp. The strongest peak of energy loss can lie far higher. Over 8 eV ε₁ often grazes zero, so the plasmon can be many eV wide, and another zero could have counted. Its energy hasn't been tested against measurement."], "values": {"unscreened_plasma_energy_of_free_electrons_eV": 2.77, "least_unscreened_plasma_energy_over_polarisations_eV": 1.99, "polarisation_of_plasmon_and_onset": "along c", "lowest_plasmon_eV": 11.35, "interband_onset_eV": null, "reflectance_percent": {"450 nm": 49, "550 nm": 50, "633 nm": 57, "650 nm": 58}, "permittivity_at_633_nm": {"ε1": -3.8, "ε2": 19}, "interband_ε2": {"0.5 eV": 81, "0.75 eV": 41, "1 eV": 38, "1.25 eV": 30, "1.5 eV": 26, "2 eV": 18, "3 eV": 13, "5 eV": 8.2}, "plasmonic_quality_−ε1/ε2_at_633_nm": 0.2, "colour_CIELAB": {"L*": 77, "a*": 4, "b*": 3, "C*": 5}, "sunlight_absorbed_by_an_opaque_piece_percent": 42, "daylight_through_a_10_nm_film_percent": 28, "width_of_hyperbolic_range_eV": 0.0, "absorption_of_a_small_sphere_in_water_um2_per_um3": {"400 to 700 nm": 16, "700 to 1350 nm": 5.1}, "mean_interband_ε2_from_800_to_2500_nm": 39}, "structure": {"cell": {"a": 14.685, "b": 6.872, "c": 7.066}, "sites": [["Sc", "4a", 0, 0, 0], ["Sc", "16g", 0.1305, 0.176, 0.3246], ["Ir", "8f", 0, 0.1309, 0.6351], ["Au", "8d", 0.2122, 0, 0]], "relaxed_in": "r²SCAN", "starting_structure": "a calculated one from the Alexandria database"}, "ground_state": {"method": "r²SCAN", "program": "dft", "energy_above_hull_meV_per_atom": 68, "magnetic_order": "none"}, "notes_on_the_results": {"notes": ["The free electrons' plasma energy is 2.77 eV (2.0 along a, 2.9 along b and 3.3 along c). The plasmon is given for light polarised along c, where the crystal conducts best. That polarisation's ε₁ first rises through zero at 0.88 eV, but with an ε₂ of 38 that is too damped to count as a plasmon. The lowest zero that is sharp, or has little loss, is the plasmon at 11.35 eV.", "For light polarised along c, the ε₂ of the transitions between bands is already over 1 at 0.3 eV, the lowest energy that is looked at, so no onset is given. A clear window, in which it stays under 1 just above the plasmon, is looked for only where the plasmon lies under 5 eV.", "At 633 nm, depending on the polarisation, it reflects 53% along a, 58% along b and 59% along c, a contrast of 6 points.", "The absorption of a small sphere of it in water has no strong, clear peak between 0.5 and 5 eV, but rises to 63 μm² per μm³ by 5 eV. The sphere's plasmon needs ε₁ near −3.5 and a small ε₂.", "From 2.17 eV to 3.35 eV, ε₁ is negative for one polarisation and positive for another, and that is the widest of several such stretches. But to count as hyperbolic it has to be larger in size than ε₂ in both, and no such range is 0.05 eV wide. Within that stretch it comes nearest at 2.88 eV, where ε is 4.2 + 15i along a, −3.6 + 13i along b and −1.3 + 12i along c."]}, "run_times": {"this_property": ["r²SCAN single point with independent-particle optics (18 atoms, 162 k-points, 302 bands, k·p interpolation between the k-points): 1.7 min on 16 vCPUs (Intel Xeon)."]}}